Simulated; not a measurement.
{"formula": "C8H24FeGe4N2S10", "space_group": "I-4", "property": "surface energy and band edges", "of": {"face": "(0 0 1)", "terminations": ["4 H, with 2 S at 0.36 Å, 2 C (out of C2S) at 0.62 Å and 2 H at 1.25 Å beneath it as cut", "S (out of C2S), with 4 H at 1.14 Å beneath it as cut"]}, "method": {"name": "r²SCAN+rVV10 on a slab, with HSE06 for the band edges that are marked so", "program": "dft"}, "notes": ["The cut isn't flat, but goes round some atoms.", "The cut breaks 2.3 Ge–S (2.17 Å) bonds per nm², for the two new faces together.", "The slab's two sides differ, so its energy and stress are their means, and any pair of numbers is in the order of the terminations.", "The slab is bare and stoichiometric. A learned potential (PET-OMat) chose its cut and starting positions, from which r²SCAN+rVV10 relaxed it, with its middle held.", "The remaining notes are on the crystal's structure and ground state.", "Without a U, the gap in r²SCAN+rVV10 of a compound with moments on an open d shell can be several times too narrow.", "r²SCAN+rVV10 can choose the wrong magnetic order, or give one to a crystal that really has none."], "caution": "Some of these results are doubtful; see the notes after them.", "structure": {"cell": {"a": 9.368, "c": 14.181}, "sites": [["N", "2a", 0, 0, 0], ["N", "2c", 0, 0.5, 0.25], ["H", "8g", -0.0265, 0.151, 0.1058], ["H", "8g", 0.0702, 0.8539, 0.8966], ["H", "8g", 0.0628, 0.6414, 0.1445], ["H", "8g", 0.1014, 0.6244, 0.3536], ["H", "8g", 0.0501, 0.283, 0.2343], ["H", "8g", 0.2003, 0.9001, 0.9838], ["Fe", "2b", 0, 0, 0.5], ["Ge", "8g", 0.0684, 0.6797, 0.6603], ["C", "8g", 0.0306, 0.3748, 0.1889], ["C", "8g", 0.06, 0.1146, 0.0609], ["S", "4f", 0, 0.5, 0.5653], ["S", "8g", 0.1152, 0.2461, 0.7479], ["S", "8g", 0.146, 0.1592, 0.421]], "relaxed_in": "r²SCAN+rVV10", "starting_structure": "a calculated one from the Materials Project", "slab": {"atoms": 196, "thickness_A": 28.4, "surface_cell": {"a": 9.37, "b": 9.37, "gamma": 90.0}}}, "values": {"mean_surface_energy_J_per_m2": null, "ionisation_energy_eV": null, "electron_affinity_eV": null}, "ground_state": {"method": "r²SCAN+rVV10", "program": "dft", "energy_above_hull_meV_per_atom": 60, "magnetic_order": "antiferromagnetic"}, "notes_on_the_results": {"notes": ["The slab, or the cell that it's set against, may not have kept the crystal's state of spins and orbitals, since the slab has under a quarter of that cell's gap. So its figures are unreliable, and none is given as a value.", "The remaining notes are on the crystal's structure and ground state.", "The spins lie 9.4 Å or more apart and hardly couple, so they would be paramagnetic at all but the lowest temperatures."], "on_the_method": {"known_error": "None applies, since it gives no value."}}, "run_times": {"this_property": ["The learned potential PET-OMat, first guess at the structure, which DFT may not use (98 atoms): 25 s on 4 vCPUs (AMD EPYC).", "The learned potential PET-OMat, screening and relaxations of candidate slabs, 6 runs: from 7 s (at most 96 atoms) to 16 min (at most 200 atoms, 4 faces) on 16 vCPUs, summing to 52 min.", "r²SCAN+rVV10 single point, 17 runs (spin-polarised): from 31 s (98 atoms, 9 k-points, cell with vacuum) to 29 min (196 atoms, 24 k-points, cell with vacuum) on 16 vCPUs, summing to 2.1 h.", "r²SCAN+rVV10 single point, 2 runs (spin-polarised): 8.1 min (98 atoms, 216 k-points) and 24 min (294 atoms, 24 k-points, cell with vacuum) on 32 vCPUs (Intel Xeon).", "r²SCAN+rVV10 relaxation in a fixed cell, 7 runs (spin-polarised, cell with vacuum): from 2.0 min (98 atoms, 4 k-points, 8 steps) to 29 min (196 atoms, 12 k-points, 8 steps) on 16 vCPUs, summing to 76 min.", "HSE06 single point with band energies (98 atoms, 4 k-points, bands at 1 k-point, spin-polarised): 52 s on 32 vCPUs (Intel Xeon).", "r²SCAN+rVV10 single point with band energies (98 atoms, 8 k-points, bands at 1 k-point, spin-polarised): 27 s on 16 vCPUs (Intel Xeon).", "HSE06 single point (98 atoms, 9 k-points, spin-polarised, cell with vacuum): 7.4 min on 16 vCPUs (AMD EPYC).", "Together these used 88 vCPU-hours.", "These runs were for 6 cuts of its faces together."]}}